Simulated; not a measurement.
{"formula": "EuY2S3", "space_group": "P-3m1", "property": "band gap", "method": {"name": "HSE06, without phonons or spin–orbit coupling", "program": "dft", "known_error": "In our tests HSE06 left no gap in two magnets that are measured to have one of about 1 eV or more."}, "notes": ["The calculation keeps the crystal's symmetry, so it could miss a gap that needs orbitals or charges to order, or atoms to pair.", "The remaining notes are on the crystal's structure and ground state.", "r²SCAN puts Eu's filled 4f levels too high, which narrows the gap of a compound of divalent Eu or closes it, and its volume can be 5% too small.", "r²SCAN can choose the wrong magnetic order in a metal."], "caution": "The crystal's structure or ground state is in some doubt; see the notes after the results.", "structure": {"cell": {"a": 3.97, "c": 9.786}, "sites": [["Eu", "1a", 0, 0, 0], ["Y", "2d", "1/3", "2/3", 0.3422], ["S", "1b", 0, 0, 0.5], ["S", "2d", "1/3", "2/3", 0.8204]], "relaxed_in": "r²SCAN", "starting_structure": "a calculated one from the Open Quantum Materials Database"}, "values": {"band_gap_eV": 0.0}, "ground_state": {"method": "r²SCAN", "program": "dft", "energy_above_hull_meV_per_atom": 1, "band_gap_eV": 0.0, "magnetic_order": "ferromagnetic", "kind_of_order_is_decided_in_this_method": false}, "notes_on_the_results": {"notes": ["Neither spin has a gap at the Fermi level in HSE06.", "The remaining notes are on the crystal's structure and ground state.", "The magnetic order is undecided, since the lowest states are too close to rank with confidence."]}, "run_times": {"this_property": ["HSE06 single point with band energies, 2 runs (6 atoms, 144 k-points, bands at 8 k-points, spin-polarised): 56 to 71 s each on 16 vCPUs (Intel Xeon).", "PBEsol+U single point, 2 runs (6 atoms, 36 k-points, spin-polarised): 8 s each on 4 vCPUs (Intel Xeon).", "PBEsol+U search for the lowest filling of the orbitals (6 atoms, 36 k-points, spin-polarised, light settings): 10 s on 4 vCPUs (Intel Xeon).", "Together these used 36 vCPU-minutes."]}}